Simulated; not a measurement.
{"formula": "Cd4P2I3", "space_group": "Pbca", "property": "the band gap as a Kohn–Sham gap plus an explicit derivative discontinuity", "method": {"name": "the GLLB-SC potential, starting from the crystal as relaxed in r²SCAN+rVV10", "program": "GPAW 26.7.0", "run_in": "GLLB-SC", "in_general": "Kuisma and colleagues' potential (2010) models exact exchange, and jumps when an electron is added. It runs self-consistently on the ground state's structure, in any antiferromagnetic order, without spin–orbit coupling. Against measured gaps (Tran and Blaha's list, 2017), at measured cells, ours err by 0.35 eV without bias for 29 common s–p semiconductors. They average 0.8 eV too high for 19 wide-gap insulators, and 0.9 too low for four copper(I) compounds. GPAW gives the levels and the discontinuity, and our own scripts find the band edges. Any check in JDFTx uses pseudopotentials from an atomic solver of our own, since it can't read GPAW's files."}, "structure": {"cell": {"a": 12.62, "b": 12.927, "c": 12.706}, "sites": [["Cd", "8c", 0.0418, 0.2142, 0.0709], ["Cd", "8c", 0.0879, 0.0614, 0.791], ["Cd", "8c", 0.0941, 0.516, 0.9288], ["Cd", "8c", 0.203, 0.5908, 0.5759], ["P", "8c", 0.0531, 0.5467, 0.4515], ["P", "8c", 0.0957, 0.1026, 0.5971], ["I", "8c", 0.0628, 0.7468, 0.6756], ["I", "8c", 0.1842, 0.0765, 0.2457], ["I", "8c", 0.2472, 0.6808, 0.9288]], "relaxed_in": "r²SCAN+rVV10", "starting_structure": "a measured one from the Crystallography Open Database"}, "values": {"band_gap_in_GLLB-SC_in_eV": 2.68, "excess_of_the_least_direct_gap_over_the_band_gap_in_GLLB-SC_in_eV": 0}, "notes_on_the_results": {"notes": ["Band gap in GLLB-SC, by GPAW, on the structure that r²SCAN+rVV10 gave: 2.68 eV, direct, at Γ.", "The Kohn–Sham levels lie 1.87 eV apart, and the derivative discontinuity raises the empty ones by 0.81 eV.", "Band gap in r²SCAN+rVV10 itself, by our DFT code in the ground state: 1.98 eV, direct, at Γ."]}, "run_times": {"this_calculation": ["GPAW, GLLB-SC ground state and band-edge search (72 atoms, 4 k-points): 14 h on 32 vCPUs (AMD EPYC)."]}}